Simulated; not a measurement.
{"material": "amorphous ZrO₂", "defect": "Ta in place of Zr", "method": "These results are calculated by density functional theory, in the hybrid HSE06 unless a key names another functional. The film is modelled by 6 periodic cells, with no surface, which were chosen from 12 for a low energy and a wide gap. First the learned potential PET-MAD-S 1.6 quenched them from the melt at about 70 K/ps, with springs to keep hot anions from pairing. r²SCAN then aged each by keeping whichever of over 100 local disturbances lowered it, and r²SCAN+rVV10 relaxed it to zero stress. Plain r²SCAN then relaxed its atoms once more. Each site is a random Zr atom of a cell. The film only relaxes about the defect, and isn't melted or annealed with it, so an impurity that was there during growth may be bonded otherwise. Our plane-wave PAW DFT code relaxed each charge at fixed volume and spin, first in r²SCAN (500 eV) from distorted starts and from the neighbouring charges' structures, and then in HSE06 (450 eV) from the best of those, at Γ. Spin–orbit coupling and zero-point motion are left out. Charged cells have Kumagai and Oba's correction, and vertical levels that of Gake et al., both in our own code, with the film's dielectric constants from perturbation theory in r²SCAN, at Γ in one to three of its cells.", "known_error": "In our tests, mostly on vacancies, H and main-group guests in oxides and nitrides, a site's thermodynamic level in HSE06 moved by 0.05 eV in VASP at the same structures (root mean square), by 0.2 in a cell four times as large, and by 0.2 with 60% more starts, which moved a mean of six sites by 0.1. Most hardly moved, and a few by 1 eV or more. Those starts moved HSE06's vertical levels by 0.4 eV, and formation energies in both HSE06 and r²SCAN by 0.2, apart from two sites in Si₃N₄. Where we compared them, HSE06's gaps of such cells lay from about 1.5 eV under measured ones (SiO₂ and AlN) to about 1 over (Nb₂O₅), so whether a level near an edge is in a real film's gap isn't settled.", "check_against_measurements": "In HSE06, eleven vertical levels in amorphous oxides were 0.9 eV from measured absorption, photoemission and detrapping energies (root mean square), which misses our bar of 0.6, though an absorption also has the attraction that these leave out. The error in a change was 1.2 eV, against 2.1 for predicting none. HSE06's thermodynamic levels in two silicate glasses failed against redox potentials in melts: under 80% of pairs were in order, and changes were worse than predicting none. A melt compensates each charge and these cells don't, and the errors follow the defect's charge, by about 1 eV for each unit.", "definitions": "A level is the Fermi level at which two relaxed charges are equal in energy, whatever barrier lies between them. A vertical level keeps the atoms of its first charge, and has no attraction between electron and hole. Each method's edges are its own highest filled and lowest empty levels of the same cell with nothing added. They can be tail states, and they and the film's own traps can lie on the miscoordinated atoms that a fast quench leaves. U is the level at which a charge gains an electron less that at which it loses one. It is given only at sites where every carrier is on or beside the defect, and the spin on the Ta changes in both steps with no bond between anions made or broken, so its mean needn't be the difference of the mean levels. A carrier counts as spread if under about half of it lies in a sphere of 15 atoms' volume. So small a cell can't hold a shallow, hydrogen-like state. A state with no unpaired electron is spin-restricted. Each method has its own state of each charge, which is the lowest that it found, except that one with a spread carrier has to be 0.7 eV lower to count, and one with a carrier trapped elsewhere 0.5 eV. Charges that weren't tried can be lower, as the film itself can trap further carriers. A bond is any contact within 0.45 Å of the covalent radii's sum that no third atom bridges at over 80°. Formation energies have the Fermi level at the method's own valence edge, and exchange atoms with bcc Ta and ω-Zr. They leave out what the glass itself gained, where undoing the defect shows a gain. If the Ta held all the change, its formal valence would be the charge plus 4. An atom's spin or share is that in its Voronoi cell.", "charges_tried": ["+1", "0", "−1"], "site": "1 of 6", "place_angstrom": [1.07, 3.33, 8.03], "bonds_of_the_Zr_that_was_there_in_r2scan": "O at 2.07, O at 2.12, O at 2.13, O at 2.13, O at 2.19, O at 2.23, O at 2.26 Å", "the_host_cells_atoms_by_number_of_bonds_in_r2scan": {"O": {"2": 1, "3": 48, "4": 23}, "Zr": {"5": 1, "6": 12, "7": 23}}, "structure_before_relaxing_made_from_the_r2scan_host": {"lattice_angstrom": [[10.781, -0.243, 0.271], [-0.239, 11.402, 0.036], [0.272, 0.034, 10.858]], "positions_angstrom": {"O1": [11.08, 0.84, 10.55], "O2": [0.97, 1.37, 7.25], "O3": [10.12, 6.13, 8.56], "O4": [5.57, 4.63, 1.1], "O5": [1.54, 9.35, 1.35], "O6": [9.0, 8.12, 9.72], "O7": [5.75, 11.24, 7.45], "O8": [2.54, 5.81, 5.42], "O9": [9.94, 6.13, 0.72], "O10": [10.01, 3.56, 1.99], "O11": [0.52, 10.02, 9.43], "O12": [8.1, 4.27, 5.64], "O13": [11.04, 8.69, 3.85], "O14": [5.45, 4.95, 3.89], "O15": [10.36, 9.97, 7.36], "O16": [4.99, 7.62, 0.93], "O17": [-0.52, 7.84, 6.15], "O18": [5.62, 1.86, 1.36], "O19": [8.41, 4.07, 10.84], "O20": [6.07, 11.73, 3.92], "O21": [2.15, 5.17, 8.2], "O22": [10.06, 2.67, 4.63], "O23": [7.68, 6.67, 6.72], "O24": [0.89, 3.88, 10.21], "O25": [4.41, 1.62, 6.08], "O26": [2.54, 5.73, 0.32], "O27": [3.29, 10.88, 4.7], "O28": [9.12, -0.2, 4.6], "O29": [1.23, 0.35, 2.14], "O30": [2.76, -0.11, 10.47], "O31": [3.28, 3.02, 0.6], "O32": [5.83, 7.79, 3.59], "O33": [5.27, 1.02, 9.83], "O34": [-0.43, 5.56, 4.37], "O35": [0.93, 6.89, 2.11], "O36": [8.14, 5.87, 2.97], "O37": [4.39, 6.22, 8.71], "O38": [1.71, 8.08, 8.19], "O39": [9.53, 9.22, 1.45], "O40": [6.79, 6.54, 9.44], "O41": [3.18, 8.34, 5.77], "O42": [7.19, 1.91, 5.92], "O43": [7.02, 2.24, 8.62], "O44": [8.09, 4.61, 8.17], "O45": [1.83, 4.36, 2.76], "O46": [7.95, 9.43, 6.35], "O47": [5.34, 3.95, 9.29], "O48": [3.11, 2.7, 8.68], "O49": [8.62, 0.52, 7.54], "O50": [9.14, 12.41, 2.06], "O51": [3.34, 8.42, 10.37], "O52": [5.46, 3.86, 6.73], "O53": [7.6, 7.27, 0.99], "O54": [1.35, 13.51, 4.16], "O55": [4.26, 8.84, 8.1], "O56": [7.71, 1.47, 0.09], "O57": [8.6, 8.17, 4.15], "O58": [2.2, 3.26, 6.22], "O59": [4.01, -0.4, 2.04], "O60": [6.9, -1.09, 1.78], "O61": [2.76, 11.06, 7.49], "O62": [4.19, 2.66, 3.62], "O63": [8.66, 10.75, 9.94], "O64": [9.89, 2.33, 8.91], "O65": [3.8, 6.16, 2.57], "O66": [6.35, 9.64, 9.93], "O67": [5.17, 6.74, 6.21], "O68": [7.3, 2.79, 3.3], "O69": [0.91, -0.24, 4.74], "O70": [3.38, 8.62, 3.16], "O71": [10.54, 3.9, 6.92], "O72": [5.75, 9.67, 5.21], "Zr73": [6.19, 6.28, 2.16], "Zr74": [4.95, 2.17, 7.93], "Zr75": [7.76, 9.18, 0.33], "Zr76": [7.16, 0.15, 9.12], "Zr77": [3.02, 6.83, 7.28], "Zr78": [8.75, 6.02, 10.06], "Zr79": [9.77, 7.43, 2.54], "Zr80": [0.27, 10.77, 0.55], "Zr81": [10.62, 0.96, 3.77], "Zr82": [2.57, 9.82, 9.11], "Zr83": [2.13, -1.22, 3.24], "Zr84": [5.73, 3.05, 4.8], "Zr85": [5.13, 9.99, 3.16], "Zr86": [10.4, 0.12, 8.64], "Zr87": [6.22, 5.5, 7.68], "Zr88": [3.86, 4.08, 2.33], "Zr89": [9.64, 2.4, 0.26], "Zr90": [5.27, 7.92, 9.79], "Zr91": [7.38, -0.11, 5.74], "Zr92": [3.96, 6.89, 4.46], "Zr93": [7.01, 7.96, 5.35], "Zr94": [8.51, 2.8, 7.26], "Zr95": [2.76, 7.63, 1.37], "Zr96": [10.51, 8.19, 8.39], "Zr97": [3.4, 4.5, 9.7], "Zr98": [1.14, 4.1, 4.72], "Zr99": [0.68, 5.1, 1.08], "Zr100": [4.07, 1.07, 11.47], "Zr101": [4.12, 10.05, 6.43], "Zr102": [8.82, 4.11, 3.72], "Zr103": [6.63, 3.13, 10.69], "Zr104": [2.4, 1.22, 5.74], "Zr105": [7.3, 1.0, 2.21], "Zr106": [9.49, 5.68, 6.56], "Zr107": [9.9, 9.42, 5.4], "Ta108": [1.07, 3.33, 8.03]}}, "gap_in_hse06_ev": 5.28, "gap_in_r2scan_ev": 4.11, "levels": [{"charges": "+1/0", "above_valence_edge_in_hse06_ev": 4.38, "below_conduction_edge_in_hse06_ev": 0.9, "above_valence_edge_in_r2scan_ev": 3.58}, {"charges": "0/−1", "above_valence_edge_in_hse06_ev": 4.63, "below_conduction_edge_in_hse06_ev": 0.65, "above_valence_edge_in_r2scan_ev": 3.83}], "vertical_levels": [{"from_charge": "+1", "to_charge": "0", "above_valence_edge_in_hse06_ev": 5.15, "below_conduction_edge_in_hse06_ev": 0.13}, {"from_charge": "0", "to_charge": "+1", "above_valence_edge_in_hse06_ev": 3.38, "below_conduction_edge_in_hse06_ev": 1.9}, {"from_charge": "−1", "to_charge": "0", "above_valence_edge_in_hse06_ev": 3.77, "below_conduction_edge_in_hse06_ev": 1.51}], "u_by_charge_in_hse06_ev": {"0": 0.25}, "states_in_hse06": [{"charge": "+1", "unpaired_electrons": 0, "lowest_of_the_charges_tried_at_fermi_levels": "below 4.38 eV", "formation_energy_in_r2scan_ev": -0.62, "correction_included_in_hse06_ev": 0.08, "bonds_of_the_added_Ta": "O at 1.96, O at 2.00, O at 2.01, O at 2.06, O at 2.12, O at 2.13, O at 2.17 Å", "unpaired_electrons_tried_in_either_method": [0], "starts": {"HSE06": 2, "r²SCAN": 7}, "largest_force_ev_per_angstrom": 0.019, "relaxed_positions_of_atoms_that_moved_over_0.15_angstrom": {"O2": [1.0, 1.42, 7.4], "O14": [5.89, 5.32, 4.09], "O22": [10.2, 2.73, 4.54], "O24": [0.94, 3.87, 10.06], "O25": [4.29, 1.54, 6.21], "O36": [8.37, 5.91, 2.9], "O61": [2.64, 10.93, 7.44], "O62": [4.33, 3.1, 3.73], "Zr84": [5.96, 3.39, 4.78], "Zr88": [3.74, 4.08, 2.18]}}, {"charge": "0", "unpaired_electrons": 1, "carriers": "on or beside the defect", "lowest_of_the_charges_tried_at_fermi_levels": "above 4.38 eV and below 4.63 eV", "formation_energy_in_r2scan_ev": 2.97, "bonds_of_the_added_Ta": "O at 2.02, O at 2.06, O at 2.08, O at 2.09, O at 2.14, O at 2.16, O at 2.18 Å", "atoms_with_most_spin": [{"atom": "Ta108", "spin": 0.5}, {"atom": "Zr97", "spin": 0.14, "from_the_added_atom_angstrom": 2.9, "bonds": "O at 2.06, O at 2.07, O at 2.09, O at 2.09, O at 2.23, O at 2.38, O at 2.48 Å"}], "unpaired_electrons_tried_in_either_method": [1], "starts": {"HSE06": 1, "r²SCAN": 7}, "largest_force_ev_per_angstrom": 0.039, "relaxed_positions_of_atoms_that_moved_over_0.15_angstrom": {"O14": [5.83, 5.26, 4.08], "O22": [10.17, 2.72, 4.53], "O26": [2.6, 5.6, 0.39], "O31": [3.2, 2.9, 0.56], "O36": [8.31, 5.91, 2.91], "O62": [4.29, 3.03, 3.68], "Zr84": [5.88, 3.32, 4.8], "Zr88": [3.72, 4.07, 2.16], "Zr97": [3.26, 4.46, 9.61]}}, {"charge": "−1", "unpaired_electrons": 0, "carriers": "on or beside the defect", "lowest_of_the_charges_tried_at_fermi_levels": "above 4.63 eV", "formation_energy_in_r2scan_ev": 6.8, "correction_included_in_hse06_ev": 0.06, "bonds_of_the_added_Ta": "O at 2.04, O at 2.06, O at 2.10, O at 2.12, O at 2.13, O at 2.19, O at 2.21 Å", "other_minima": [{"uncorrected_energy_over_this_in_hse06_ev": 0.24, "unpaired_electrons": 2, "carriers": "some trapped elsewhere in the film"}, {"uncorrected_energy_over_this_in_hse06_ev": 0.32, "unpaired_electrons": 2, "carriers": "some trapped elsewhere in the film"}], "unpaired_electrons_tried_in_either_method": [0, 2], "starts": {"HSE06": 3, "r²SCAN": 10}, "largest_force_ev_per_angstrom": 0.014, "relaxed_positions_of_atoms_that_moved_over_0.15_angstrom": {"O14": [5.84, 5.27, 4.09], "O21": [1.97, 5.24, 8.02], "O26": [2.59, 5.61, 0.43], "O31": [3.16, 2.86, 0.58], "O36": [8.31, 5.9, 2.91], "O48": [3.04, 2.54, 8.59], "O62": [4.29, 3.06, 3.65], "Zr84": [5.87, 3.3, 4.8], "Zr88": [3.7, 4.08, 2.12], "Zr97": [3.14, 4.42, 9.56]}}]}